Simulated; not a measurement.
{"material": "amorphous W₇₅Zr₂₅", "family": "amorphous metals", "design": {"base": "W", "second": "Zr", "second_percent": 25, "third": null, "third_percent": 0, "fourth": null, "fourth_percent": 0}, "nominal_atomic_percent": {"W": 75.0, "Zr": 25.0}, "method": "One cell of this glass, which learned potentials quenched from the melt and DFT then relaxed. One cell's values scatter about the glass's. So fast a quench leaves more disorder than a real glass has, and the composition may really crystallise or unmix. VASP then calculated the cells in r²SCAN at one k-point, without spin. A cell counts as relaxed if no force is over 0.15 eV/Å. For the moduli, our DFT code relaxed the atoms of this cell further, to a tolerance of 0.01 eV/Å, in r²SCAN at one k-point, at VASP's volume and with spin treated as in VASP. No atom moved by more than 0.03 Å. Our DFT code then relaxed the atoms again under each of six strains, at ±1%. A cell gives no moduli if an atom then moves by over 0.15 Å. One k-point is coarse for a metal, so a finer mesh could move the moduli either way. The moduli are Voigt's averages, an upper bound. Neighbours are counted within the mean of their solid-angle shells, and their means are over the atoms. The mean bond length averages each kind of bond's median. The formation energy is from the elements' crystals and molecules, whose runs had their own cutoff and k-meshes, with no correction.", "check_against_measurements": {"summary": "Against measurements on amorphous metals, this method's mean error, and its root-mean-square error in a change, were: density 3% high and 9% (31 cases); Young's modulus 9% low and 17% (58 cases, and 2 with no value). Over amorphous materials of all sorts, they were 1% high and 2% for 50 bond lengths, and 1% high and 13% for 53 coordination numbers. No formation energy or thermal conductivity was compared. Magnetisations were compared almost only for alloys rich in Fe, Co and Ni. The spins start parallel, so a dilute alloy can keep a moment here and really be no ferromagnet, as Co₄₅Y₅₅ did, with 0.12 T. Moduli for which DFT relaxed the atoms under strain, as here, weren't compared with measurements. In those that were, a learned potential proposed how the atoms shift, which relaxes them less fully, and so gives stiffer values. So this record's method is probably further below measured moduli, on average, than that comparison shows.", "properties": {"density": {"bar": "missed, with an error in a change of 9%, against a bar of 5.5% and 80% for predicting no change", "least_change_taken_as_resolved": "10%"}, "Young's modulus": {"bar": "unchecked", "least_change_taken_as_resolved": "22%"}}}, "atoms_in_the_cell": {"W": 75, "Zr": 25}, "density_g_per_cm3": 14.817, "youngs_modulus_gpa": 119.088, "mean_coordination": 12.86, "mean_bond_length_angstrom": 2.975, "formation_energy_ev_per_atom": 0.308, "bulk_modulus_gpa": 197.809, "shear_modulus_gpa": 42.542, "failures": [], "structure_from_the_learned_potential": {"cubic_cell_side_angstrom": 12.159, "positions_angstrom": {"W": [[9.29, 3.398, 5.88], [7.464, 8.163, 11.295], [11.543, 4.364, 10.436], [7.906, 10.837, 10.751], [1.786, 2.999, 9.911], [9.638, 3.675, 8.764], [11.816, 6.906, 4.205], [5.871, 0.992, 1.854], [2.869, 3.664, 7.486], [8.415, 9.653, 1.261], [3.137, 9.98, 11.022], [6.891, 6.774, 5.791], [12.015, 3.02, 7.28], [8.881, 11.717, 3.309], [3.554, 8.809, 1.677], [8.042, 0.395, 0.778], [1.683, 4.599, 0.117], [7.204, 2.63, 7.553], [11.814, 6.674, 11.578], [3.121, 9.177, 6.331], [5.814, 10.22, 0.416], [1.724, 4.841, 3.133], [2.391, 7.149, 11.539], [11.098, 5.436, 6.7], [11.251, 9.517, 7.985], [2.392, 0.394, 10.58], [9.767, 11.404, 8.977], [0.129, 11.341, 10.06], [11.921, 0.045, 6.989], [9.768, 10.994, 6.093], [3.153, 10.327, 3.967], [10.667, 10.831, 1.466], [6.25, 6.741, 9.394], [5.64, 8.761, 7.242], [2.464, 11.867, 5.962], [9.0, 6.056, 10.499], [5.109, 11.048, 5.573], [10.419, 9.552, 3.93], [10.042, 7.895, 6.056], [1.617, 10.352, 8.197], [1.92, 1.15, 8.039], [9.241, 5.558, 4.501], [6.232, 2.649, 12.017], [3.91, 6.222, 1.727], [0.821, 9.286, 0.164], [1.403, 5.162, 5.843], [2.294, 7.376, 4.254], [6.234, 7.958, 1.614], [6.78, 3.858, 5.23], [5.997, 10.706, 3.031], [5.756, 9.579, 9.808], [7.055, 4.054, 9.84], [1.595, 2.283, 5.401], [0.173, 2.222, 11.863], [3.387, 2.144, 0.034], [0.758, 8.477, 9.852], [7.488, 9.841, 5.508], [4.834, 7.689, 11.517], [4.56, 1.758, 6.523], [11.547, 3.855, 4.35], [8.056, 1.412, 9.987], [10.821, 6.883, 8.85], [4.34, 3.693, 1.713], [10.546, 1.418, 4.864], [9.476, 1.27, 7.401], [10.857, 8.028, 1.708], [0.462, 9.656, 5.527], [0.703, 11.956, 0.562], [3.549, 6.618, 6.824], [10.25, 0.199, 11.525], [3.413, 8.115, 9.006], [8.882, 6.688, 0.932], [11.208, 1.687, 9.498], [1.192, 6.963, 1.751], [0.837, 7.62, 7.055]], "Zr": [[6.58, 5.476, 2.987], [8.236, 7.998, 3.522], [8.327, 5.662, 7.558], [1.424, 5.672, 8.978], [9.259, 3.187, 11.812], [8.341, 2.942, 2.876], [5.395, 4.775, 7.579], [10.674, 1.574, 1.924], [4.713, 2.13, 9.237], [4.115, 4.866, 10.676], [4.113, 11.243, 8.332], [3.354, 11.617, 1.365], [6.652, 5.413, 0.07], [10.23, 9.066, 10.968], [8.378, 8.766, 8.346], [0.912, 9.534, 2.753], [7.007, 11.673, 7.916], [5.405, 0.126, 11.054], [0.353, 12.02, 3.919], [4.001, 1.299, 3.907], [11.211, 4.825, 1.634], [5.07, 8.048, 4.305], [4.034, 4.604, 4.708], [7.277, 0.889, 5.118], [1.427, 2.329, 2.276]]}}, "structure_relaxed_by_dft": {"cubic_cell_side_angstrom": 12.166, "positions_angstrom": {"W": [[9.271, 3.377, 5.884], [7.507, 8.16, 11.303], [11.529, 4.346, 10.477], [7.92, 10.842, 10.829], [1.794, 2.978, 9.918], [9.662, 3.643, 8.751], [11.796, 6.871, 4.197], [5.864, 0.911, 1.819], [2.91, 3.638, 7.516], [8.393, 9.661, 1.282], [3.196, 9.948, 11.011], [7.011, 6.835, 5.776], [12.046, 3.012, 7.262], [8.885, 11.743, 3.293], [3.533, 8.796, 1.65], [8.074, 0.511, 0.74], [1.653, 4.54, 0.137], [7.204, 2.608, 7.587], [11.859, 6.666, 11.613], [3.13, 9.176, 6.326], [5.822, 10.191, 0.412], [1.667, 4.781, 3.088], [2.385, 7.088, 11.557], [11.089, 5.429, 6.694], [11.28, 9.538, 7.981], [2.439, 0.361, 10.586], [9.793, 11.411, 9.031], [0.172, 11.36, 10.054], [11.938, 0.024, 6.96], [9.767, 10.993, 6.082], [3.147, 10.337, 3.963], [10.602, 10.903, 1.496], [6.296, 6.773, 9.428], [5.645, 8.746, 7.249], [2.462, 11.907, 5.942], [9.07, 6.08, 10.565], [5.099, 11.064, 5.567], [10.42, 9.565, 3.922], [10.072, 7.864, 6.035], [1.636, 10.344, 8.18], [1.929, 1.163, 8.022], [9.202, 5.548, 4.55], [6.28, 2.66, 12.014], [3.91, 6.213, 1.755], [0.888, 9.304, 0.148], [1.352, 5.085, 5.793], [2.26, 7.349, 4.256], [6.22, 7.981, 1.609], [6.76, 3.819, 5.233], [5.896, 10.674, 3.069], [5.779, 9.581, 9.781], [7.063, 4.119, 9.836], [1.69, 2.31, 5.415], [0.165, 2.222, 11.851], [3.414, 2.2, 0.03], [0.795, 8.477, 9.868], [7.464, 9.842, 5.518], [4.827, 7.683, 11.51], [4.674, 1.801, 6.5], [11.489, 3.796, 4.355], [8.028, 1.459, 10.012], [10.852, 6.931, 8.855], [4.494, 3.658, 1.788], [10.516, 1.35, 4.87], [9.454, 1.252, 7.414], [10.886, 8.086, 1.72], [0.441, 9.674, 5.521], [0.681, 11.98, 0.557], [3.368, 6.545, 6.842], [10.308, 0.29, 11.512], [3.415, 8.14, 8.995], [8.917, 6.732, 0.95], [11.21, 1.685, 9.461], [1.195, 6.935, 1.783], [0.842, 7.624, 7.036]], "Zr": [[6.578, 5.513, 3.011], [8.236, 8.034, 3.542], [8.378, 5.669, 7.589], [1.386, 5.633, 9.004], [9.227, 3.27, 11.863], [8.162, 2.915, 2.794], [5.414, 4.871, 7.543], [10.677, 1.661, 1.953], [4.738, 2.174, 9.277], [4.122, 4.864, 10.65], [4.116, 11.287, 8.296], [3.313, 11.61, 1.359], [6.625, 5.434, 0.116], [10.301, 9.097, 10.968], [8.409, 8.786, 8.367], [0.877, 9.542, 2.74], [7.031, 11.656, 7.957], [5.383, 0.114, 11.065], [0.325, 12.005, 3.88], [4.078, 1.355, 3.857], [11.13, 4.878, 1.724], [5.037, 8.056, 4.312], [4.039, 4.607, 4.688], [7.252, 0.862, 5.105], [1.466, 2.259, 2.3]]}}, "run_times": ["tight r²SCAN relaxation in our DFT code, 6 runs (100 atoms): 26 to 83 s each on 16 vCPUs (AMD EPYC, Intel Xeon).", "r²SCAN relaxations in our DFT code at a strain of each sign, 29 runs (100 atoms): 51 to 183 s each on 16 vCPUs (AMD EPYC, Intel Xeon)."]}